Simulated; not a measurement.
{"material": "Si/Si₀.₇₅Ge₀.₂₅ on Si₀.₇₅Ge₀.₂₅(110)", "family": "junctions of silicon, germanium and tin", "design": {"substrate": "Si0.75Ge0.25", "face": "110", "first": "Si", "second": "Si0.75Ge0.25"}, "junction": "Si/Si₀.₇₅Ge₀.₂₅ on Si₀.₇₅Ge₀.₂₅(110)", "substrate": "Si0.75Ge0.25", "face": "110", "method": "VASP. Each layer is strained to the substrate's lattice and relaxed in r²SCAN+rVV10. Its band edges are HSE06's, plus the shift that spin–orbit coupling gives the valence edge in r²SCAN. A superlattice of the two, relaxed in r²SCAN, lines them up. An alloy's conduction edge is the centre of its lowest unfolded valley. Its valence edge comes from the centre of its cell's three top levels, split again by the standard three-band formula, with its parents' calculated splitting under this strain and the cell's own strength of spin–orbit coupling.", "check_against_measurements": {"summary": "Against 19 measured junctions on (001), the barrier for holes missed by 0.10 eV on average, which passed narrowly. Most were measured by only one laboratory each, 17 have pure silicon as one side, and only three differ in tin, by up to 10%. The four barriers for electrons all join silicon to alloys with at most 35% germanium, so those in germanium-rich or tin alloys are unchecked, as are junctions of germanium with its tin alloys, the (110) face and the gaps.", "properties": {"barrier for holes": {"bar": "met", "least_change_taken_as_resolved": "0.2 eV"}, "barrier for electrons": {"bar": "missed, with only four measured junctions against the six needed, though those were 0.05 eV off on average", "least_change_taken_as_resolved": "0.2 eV"}}}, "limits": "The atoms are at rest and the interfaces abrupt. Each layer is taken as coherent and uniform, whether or not it could be grown so. This method's gaps are mostly too small, by up to about 0.3 eV in cubic III–V compounds, 0.5 in cubic II–VI ones and 0.9 in ZnO, so it can close a narrow gap that is really open. Against the centre of the top levels in cells of 256 atoms, in r²SCAN without spin–orbit coupling, an alloy's valence edge was mostly within 0.04 eV, but up to 0.12 too low in alloys of very unlike anions, whose highest, partly localised level lay up to 0.18 above it. The small cell also mixes the valleys, so the conduction edge can lie 0.3 eV above the cell's lowest level, and is then uncertain by about 0.1.", "definition": "A barrier is the step in energy that a carrier meets in passing from the first layer into the second, as the mean of the superlattice's two interfaces. For electrons it is the second layer's conduction edge less the first's, and for holes the first layer's valence edge less the second's.", "barriers_eV": {"HSE06": {"electrons": 0.134, "holes": -0.116}, "HSE06 with spin–orbit coupling": {"electrons": 0.134, "holes": -0.152}}, "alignment_as_calculated": "of type II, with electrons in the first layer and holes in the second, whose edges lie 0.90 eV apart, though its smaller barrier is near enough to zero for the method's error to change the type", "first_layer": {"material": "Si", "cell": "four atoms", "unstrained_a_by_Vegards_law_A": 5.432, "mean_strain_in_plane_percent": 0.99, "strain_along_growth_axis_percent": -0.47, "mean_tensile_stress_in_plane_GPa": 2.2, "mean_bond_lengths_A": {"Si–Si": 2.364}, "band_gap_eV": {"HSE06": 1.056, "HSE06 with spin–orbit coupling": 1.052}, "HSE06_valleys_above_conduction_edge_eV": {"Δ": [-0.0, -0.0, 0.05], "X": [0.15, 0.15, 0.1], "L": [0.95, 0.95, 1.1, 1.1], "Γ": [2.07]}, "r2SCAN_splitting_of_top_two_valence_bands_eV": 0.118, "structure_before_relaxing": {"cell_A": [[3.879, 0.0, 0.0], [0.0, 5.486, 0.0], [0.0, 0.0, 3.818]], "symbols": ["Si", "Si", "Si", "Si"], "positions_A": [[0.0, 0.0, 0.955], [0.0, 1.372, 2.864], [1.94, 2.743, 2.864], [1.94, 4.114, 0.955]]}, "structure_after_relaxing": {"cell_A": [[3.879, 0.0, 0.0], [0.0, 5.486, 0.0], [0.0, 0.0, 3.823]], "symbols": ["Si", "Si", "Si", "Si"], "positions_A": [[0.0, -0.005, 0.956], [-0.0, 1.376, 2.867], [1.94, 2.738, 2.867], [1.94, 4.119, 0.956]]}}, "second_layer": {"material": "Si0.75Ge0.25", "cell": "one special quasirandom structure of 32 atoms", "unstrained_a_by_Vegards_law_A": 5.486, "mean_strain_in_plane_percent": 0.0, "strain_along_growth_axis_percent": -0.17, "mean_tensile_stress_in_plane_GPa": 0.2, "mean_bond_lengths_A": {"Ge–Ge": 2.43, "Si–Ge": 2.39, "Si–Si": 2.358}, "band_gap_eV": {"HSE06": 1.074, "HSE06 with spin–orbit coupling": 1.035}, "HSE06_valleys_above_conduction_edge_eV": {"Δ": [0.01, 0.01, 0.0], "X": [0.1, 0.13, 0.08], "L": [0.75, 0.77, 0.78, 0.79], "Γ": [2.07]}, "splitting_of_top_two_valence_bands_from_its_parents_under_this_strain_eV": 0.0, "small_cells_own_highest_level_above_the_valence_edge_eV": 0.007, "structure_before_relaxing": {"cell_A": [[7.758, 0.0, 0.0], [0.0, 10.972, 0.0], [0.0, 0.0, 7.758]], "symbols": ["Si", "Si", "Si", "Ge", "Si", "Si", "Si", "Si", "Ge", "Si", "Si", "Si", "Ge", "Si", "Si", "Si", "Si", "Si", "Si", "Si", "Si", "Ge", "Ge", "Si", "Ge", "Si", "Ge", "Si", "Si", "Ge", "Si", "Si"], "positions_A": [[0.0, 0.0, 0.97], [0.0, 1.372, 2.909], [1.94, 2.743, 2.909], [1.94, 4.114, 0.97], [0.0, 0.0, 4.849], [0.0, 1.372, 6.789], [1.94, 2.743, 6.789], [1.94, 4.114, 4.849], [0.0, 5.486, 0.97], [0.0, 6.858, 2.909], [1.94, 8.229, 2.909], [1.94, 9.6, 0.97], [0.0, 5.486, 4.849], [0.0, 6.858, 6.789], [1.94, 8.229, 6.789], [1.94, 9.6, 4.849], [3.879, 0.0, 0.97], [3.879, 1.372, 2.909], [5.819, 2.743, 2.909], [5.819, 4.114, 0.97], [3.879, 0.0, 4.849], [3.879, 1.372, 6.789], [5.819, 2.743, 6.789], [5.819, 4.114, 4.849], [3.879, 5.486, 0.97], [3.879, 6.858, 2.909], [5.819, 8.229, 2.909], [5.819, 9.6, 0.97], [3.879, 5.486, 4.849], [3.879, 6.858, 6.789], [5.819, 8.229, 6.789], [5.819, 9.6, 4.849]]}, "structure_after_relaxing": {"cell_A": [[7.758, 0.0, 0.0], [0.0, 10.972, 0.0], [0.0, 0.0, 7.745]], "symbols": ["Si", "Si", "Si", "Ge", "Si", "Si", "Si", "Si", "Ge", "Si", "Si", "Si", "Ge", "Si", "Si", "Si", "Si", "Si", "Si", "Si", "Si", "Ge", "Ge", "Si", "Ge", "Si", "Ge", "Si", "Si", "Ge", "Si", "Si"], "positions_A": [[0.008, 0.005, 0.972], [-0.003, 1.362, 2.912], [1.939, 2.7, 2.932], [1.931, 4.067, 0.971], [0.004, -0.0, 4.837], [0.023, 1.349, 6.769], [1.919, 2.726, 6.748], [1.955, 4.09, 4.836], [-0.018, 5.514, 0.972], [0.024, 6.888, 2.909], [1.939, 8.237, 2.909], [1.937, 9.601, 0.978], [0.006, 5.492, 4.837], [-0.003, 6.904, 6.773], [1.92, 8.263, 6.774], [1.933, 9.606, 4.831], [3.873, -0.021, 0.992], [3.883, 1.355, 2.908], [5.82, 2.723, 2.909], [5.826, 4.097, 0.999], [3.877, -0.026, 4.817], [3.854, 1.341, 6.773], [5.84, 2.75, 6.773], [5.802, 4.117, 4.809], [3.896, 5.484, 0.994], [3.855, 6.866, 2.932], [5.819, 8.243, 2.913], [5.823, 9.627, 0.952], [3.872, 5.464, 4.817], [3.882, 6.883, 6.748], [5.839, 8.27, 6.771], [5.826, 9.631, 4.858]]}}, "superlattice_before_relaxing": {"cell_A": [[7.758, 0.0, 0.0], [0.0, 10.972, 0.0], [0.0, 0.0, 30.783]], "symbols": ["Si", "Si", "Si", "Si", "Si", "Si", "Si", "Si", "Si", "Si", "Si", "Si", "Si", "Si", "Si", "Si", "Si", "Si", "Si", "Si", "Si", "Si", "Si", "Si", "Si", "Si", "Si", "Si", "Si", "Si", "Si", "Si", "Si", "Si", "Si", "Si", "Si", "Si", "Si", "Si", "Si", "Si", "Si", "Si", "Si", "Si", "Si", "Si", "Si", "Si", "Si", "Si", "Si", "Si", "Si", "Si", "Si", "Si", "Si", "Si", "Si", "Si", "Si", "Si", "Si", "Si", "Si", "Ge", "Si", "Si", "Si", "Si", "Ge", "Si", "Si", "Si", "Ge", "Si", "Si", "Si", "Si", "Si", "Si", "Si", "Si", "Ge", "Ge", "Si", "Ge", "Si", "Ge", "Si", "Si", "Ge", "Si", "Si", "Si", "Si", "Si", "Ge", "Si", "Si", "Si", "Si", "Ge", "Si", "Si", "Si", "Ge", "Si", "Si", "Si", "Si", "Si", "Si", "Si", "Si", "Ge", "Ge", "Si", "Ge", "Si", "Ge", "Si", "Si", "Ge", "Si", "Si"], "positions_A": [[0.0, 10.967, 0.956], [0.0, 1.376, 2.867], [1.94, 2.738, 2.867], [1.94, 4.119, 0.956], [0.0, 10.967, 4.779], [0.0, 1.376, 6.69], [1.94, 2.738, 6.69], [1.94, 4.119, 4.779], [0.0, 10.967, 8.602], [0.0, 1.376, 10.513], [1.94, 2.738, 10.513], [1.94, 4.119, 8.602], [0.0, 10.967, 12.425], [0.0, 1.376, 14.336], [1.94, 2.738, 14.336], [1.94, 4.119, 12.425], [0.0, 5.481, 0.956], [0.0, 6.862, 2.867], [1.94, 8.224, 2.867], [1.94, 9.605, 0.956], [0.0, 5.481, 4.779], [0.0, 6.862, 6.69], [1.94, 8.224, 6.69], [1.94, 9.605, 4.779], [0.0, 5.481, 8.602], [0.0, 6.862, 10.513], [1.94, 8.224, 10.513], [1.94, 9.605, 8.602], [0.0, 5.481, 12.425], [0.0, 6.862, 14.336], [1.94, 8.224, 14.336], [1.94, 9.605, 12.425], [3.879, 10.967, 0.956], [3.879, 1.376, 2.867], [5.819, 2.738, 2.867], [5.819, 4.119, 0.956], [3.879, 10.967, 4.779], [3.879, 1.376, 6.69], [5.819, 2.738, 6.69], [5.819, 4.119, 4.779], [3.879, 10.967, 8.602], [3.879, 1.376, 10.513], [5.819, 2.738, 10.513], [5.819, 4.119, 8.602], [3.879, 10.967, 12.425], [3.879, 1.376, 14.336], [5.819, 2.738, 14.336], [5.819, 4.119, 12.425], [3.879, 5.481, 0.956], [3.879, 6.862, 2.867], [5.819, 8.224, 2.867], [5.819, 9.605, 0.956], [3.879, 5.481, 4.779], [3.879, 6.862, 6.69], [5.819, 8.224, 6.69], [5.819, 9.605, 4.779], [3.879, 5.481, 8.602], [3.879, 6.862, 10.513], [5.819, 8.224, 10.513], [5.819, 9.605, 8.602], [3.879, 5.481, 12.425], [3.879, 6.862, 14.336], [5.819, 8.224, 14.336], [5.819, 9.605, 12.425], [0.008, 0.005, 16.264], [7.756, 1.362, 18.204], [1.939, 2.7, 18.224], [1.931, 4.067, 16.263], [0.004, 10.972, 20.129], [0.023, 1.349, 22.061], [1.919, 2.726, 22.04], [1.955, 4.09, 20.128], [7.74, 5.514, 16.264], [0.024, 6.888, 18.201], [1.939, 8.237, 18.201], [1.937, 9.601, 16.271], [0.006, 5.492, 20.129], [7.755, 6.904, 22.065], [1.92, 8.263, 22.066], [1.933, 9.606, 20.123], [3.873, 10.951, 16.284], [3.883, 1.355, 18.2], [5.82, 2.723, 18.201], [5.826, 4.097, 16.291], [3.877, 10.946, 20.109], [3.854, 1.341, 22.066], [5.84, 2.75, 22.065], [5.802, 4.117, 20.101], [3.896, 5.484, 16.286], [3.855, 6.866, 18.225], [5.819, 8.243, 18.205], [5.823, 9.627, 16.244], [3.872, 5.464, 20.109], [3.882, 6.883, 22.04], [5.839, 8.27, 22.063], [5.826, 9.631, 20.15], [0.008, 0.005, 24.009], [7.756, 1.362, 25.949], [1.939, 2.7, 25.97], [1.931, 4.067, 24.008], [0.004, 10.972, 27.874], [0.023, 1.349, 29.806], [1.919, 2.726, 29.785], [1.955, 4.09, 27.873], [7.74, 5.514, 24.01], [0.024, 6.888, 25.946], [1.939, 8.237, 25.946], [1.937, 9.601, 24.016], [0.006, 5.492, 27.874], [7.755, 6.904, 29.81], [1.92, 8.263, 29.812], [1.933, 9.606, 27.869], [3.873, 10.951, 24.029], [3.883, 1.355, 25.945], [5.82, 2.723, 25.946], [5.826, 4.097, 24.037], [3.877, 10.946, 27.855], [3.854, 1.341, 29.811], [5.84, 2.75, 29.81], [5.802, 4.117, 27.846], [3.896, 5.484, 24.031], [3.855, 6.866, 25.97], [5.819, 8.243, 25.95], [5.823, 9.627, 23.99], [3.872, 5.464, 27.854], [3.882, 6.883, 29.786], [5.839, 8.27, 29.808], [5.826, 9.631, 27.896]]}, "superlattice_after_relaxing": {"cell_A": [[7.758, 0.0, 0.0], [0.0, 10.972, 0.0], [0.0, 0.0, 30.783]], "symbols": ["Si", "Si", "Si", "Si", "Si", "Si", "Si", "Si", "Si", "Si", "Si", "Si", "Si", "Si", "Si", "Si", "Si", "Si", "Si", "Si", "Si", "Si", "Si", "Si", "Si", "Si", "Si", "Si", "Si", "Si", "Si", "Si", "Si", "Si", "Si", "Si", "Si", "Si", "Si", "Si", "Si", "Si", "Si", "Si", "Si", "Si", "Si", "Si", "Si", "Si", "Si", "Si", "Si", "Si", "Si", "Si", "Si", "Si", "Si", "Si", "Si", "Si", "Si", "Si", "Si", "Si", "Si", "Ge", "Si", "Si", "Si", "Si", "Ge", "Si", "Si", "Si", "Ge", "Si", "Si", "Si", "Si", "Si", "Si", "Si", "Si", "Ge", "Ge", "Si", "Ge", "Si", "Ge", "Si", "Si", "Ge", "Si", "Si", "Si", "Si", "Si", "Ge", "Si", "Si", "Si", "Si", "Ge", "Si", "Si", "Si", "Ge", "Si", "Si", "Si", "Si", "Si", "Si", "Si", "Si", "Ge", "Ge", "Si", "Ge", "Si", "Ge", "Si", "Si", "Ge", "Si", "Si"], "positions_A": [[0.004, 10.973, 0.95], [0.0, 1.378, 2.865], [1.937, 2.739, 2.864], [1.931, 4.124, 0.955], [-0.0, 10.968, 4.777], [0.0, 1.376, 6.69], [1.94, 2.738, 6.687], [1.94, 4.119, 4.777], [0.0, 10.969, 8.604], [0.001, 1.382, 10.514], [1.94, 2.744, 10.509], [1.939, 4.121, 8.596], [-0.002, 10.964, 12.419], [-0.002, 1.361, 14.338], [1.939, 2.704, 14.304], [1.939, 4.123, 12.423], [0.003, 5.502, 0.965], [0.001, 6.866, 2.881], [1.937, 8.224, 2.872], [1.933, 9.599, 0.958], [-0.0, 5.478, 4.783], [0.0, 6.864, 6.689], [1.94, 8.227, 6.69], [1.941, 9.61, 4.779], [0.0, 5.482, 8.597], [0.001, 6.86, 10.507], [1.94, 8.222, 10.515], [1.94, 9.606, 8.604], [-0.001, 5.484, 12.42], [-0.004, 6.887, 14.311], [1.939, 8.238, 14.342], [1.94, 9.609, 12.424], [3.876, 10.942, 0.983], [3.879, 1.379, 2.869], [5.821, 2.739, 2.87], [5.826, 4.143, 0.979], [3.88, 10.972, 4.782], [3.879, 1.377, 6.694], [5.819, 2.738, 6.695], [5.818, 4.118, 4.783], [3.879, 10.969, 8.605], [3.879, 1.382, 10.514], [5.819, 2.743, 10.518], [5.819, 4.121, 8.604], [3.882, 10.964, 12.417], [3.882, 1.364, 14.331], [5.82, 2.727, 14.34], [5.819, 4.121, 12.434], [3.875, 5.472, 0.979], [3.878, 6.866, 2.874], [5.821, 8.224, 2.869], [5.826, 9.606, 0.959], [3.879, 5.482, 4.782], [3.879, 6.865, 6.69], [5.819, 8.227, 6.688], [5.818, 9.608, 4.778], [3.879, 5.481, 8.598], [3.879, 6.859, 10.509], [5.819, 8.219, 10.506], [5.819, 9.606, 8.6], [3.88, 5.484, 12.424], [3.883, 6.888, 14.315], [5.819, 8.246, 14.327], [5.819, 9.608, 12.408], [0.004, 0.0, 16.27], [7.755, 1.36, 18.206], [1.942, 2.698, 18.229], [1.941, 4.061, 16.266], [0.005, 10.971, 20.13], [0.024, 1.347, 22.062], [1.918, 2.726, 22.043], [1.955, 4.089, 20.13], [7.736, 5.493, 16.255], [0.023, 6.885, 18.187], [1.942, 8.239, 18.196], [1.943, 9.607, 16.268], [0.007, 5.495, 20.124], [7.755, 6.903, 22.065], [1.919, 8.262, 22.066], [1.931, 9.601, 20.122], [3.875, 10.976, 16.258], [3.883, 1.351, 18.198], [5.817, 2.72, 18.198], [5.818, 4.072, 16.27], [3.876, 10.941, 20.106], [3.853, 1.339, 22.062], [5.841, 2.75, 22.06], [5.803, 4.117, 20.095], [3.902, 5.496, 16.261], [3.856, 6.862, 18.217], [5.817, 8.245, 18.203], [5.816, 9.626, 16.241], [3.871, 5.463, 20.104], [3.882, 6.882, 22.038], [5.84, 8.269, 22.064], [5.828, 9.63, 20.151], [0.008, 0.004, 24.008], [7.755, 1.355, 25.949], [1.939, 2.692, 25.975], [1.931, 4.065, 24.016], [0.006, 10.975, 27.88], [0.027, 1.363, 29.806], [1.919, 2.76, 29.818], [1.956, 4.085, 27.876], [7.739, 5.514, 24.015], [0.024, 6.891, 25.954], [1.939, 8.241, 25.944], [1.936, 9.6, 24.013], [0.007, 5.489, 27.879], [7.759, 6.881, 29.836], [1.92, 8.25, 29.805], [1.932, 9.602, 27.87], [3.873, 10.949, 24.027], [3.883, 1.348, 25.946], [5.82, 2.717, 25.942], [5.826, 4.094, 24.036], [3.874, 10.948, 27.862], [3.85, 1.352, 29.817], [5.84, 2.761, 29.806], [5.801, 4.115, 27.836], [3.897, 5.485, 24.034], [3.855, 6.87, 25.974], [5.819, 8.25, 25.957], [5.823, 9.626, 23.991], [3.871, 5.462, 27.854], [3.879, 6.857, 29.807], [5.839, 8.249, 29.817], [5.826, 9.63, 27.912]]}, "run_times": ["r²SCAN+rVV10 relaxation of a strained layer in VASP, 2 runs (4 to 32 atoms): 63 to 1,126 s each on 16 vCPUs (AMD EPYC).", "r²SCAN and HSE06 levels of a strained layer in VASP, 2 runs (4 to 32 atoms): 29 to 722 s each on 16 vCPUs (AMD EPYC).", "r²SCAN levels of a strained layer, without and with spin–orbit coupling, in VASP, 2 runs (4 to 32 atoms): 26 to 534 s each on 16 vCPUs (AMD EPYC, Intel Xeon).", "r²SCAN relaxation of the superlattice in VASP (128 atoms): 634 s on 60 vCPUs (AMD EPYC)."]}